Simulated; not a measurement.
{"series": "CH3* → CH2* + H* on RhAl(110)", "what_changes": "the layer that covers the face", "about": "These values are gathered from the members' own records, and the series may have further members that aren't given here. A pair of members is compared in the methods that have both. The methods disagree on it if two put it in opposite orders, each by more than any stated margin, and it's otherwise too close to tell if one is within that margin. Signs are counted likewise. A percentage is null where the mean size is within the margin. Agreement between methods doesn't show that they're right.", "quantities": [{"quantity": "the top above the reactants, in eV", "methods_and_checks": ["Plane-wave PAW DFT. rev-vdW-DF2 made the structures and vibrations, from starts that learned potentials proposed, and r²SCAN+rVV10, optB88-vdW and RPBE are single points on those structures. optB88-vdW is close kin to rev-vdW-DF2, so their agreement shows little. RPBE has no dispersion, so it binds large fragments too weakly, to the slab and to each other. A star marks what is adsorbed. Energies are electronic, with no zero-point energy unless they say so. PET-MAD ran with D3 dispersion. A covered cell keeps its whole layer, and no barrier to getting through that is counted. Against 15 barriers of small molecules on Ru, Rh, Ir and NiAl, derived from measurements (three are those of functionals that match molecular beams, one of them RPBE), the mean absolute error was 0.41 eV (46% of the mean size) in rev-vdW-DF2, 0.50 (55%) in r²SCAN+rVV10, 0.35 (39%) in optB88-vdW and 0.16 (18%) in RPBE. On average rev-vdW-DF2 put the 7 from the gas 0.56 eV (77%) too low, the 5 splittings on the surface 0.29 eV (31%) too low and the 3 recombinations 0.28 eV (22%) too high. In rev-vdW-DF2, 29 differences between them of over 0.2 eV (0.87 on average) were 58% off, and 86% had the right sign. So rev-vdW-DF2 missed our pass mark (0.2 eV and 25%, with differences under 50% off and 85% right in sign). RPBE met it. Trends between faces are barely tested. No measured case had a halogen, a precursor or a large ligand, or was on Mo or a silicide. That check is of clean faces. Among spectators only two values were checked, water's binding among O on Ru and CO's barrier to burning among O on Rh (with 0.44 of a layer, against the measured 0.5), and the mean absolute error was 0.18 eV (20% of the mean size) in rev-vdW-DF2, 0.33 (37%) in r²SCAN+rVV10, 0.18 (21%) in optB88-vdW and 0.27 (30%) in RPBE. These are too few for a pass."], "members": [{"member": "none", "rev-vdW-DF2": 0.64, "r²SCAN+rVV10": 0.7, "optB88-vdW": 0.71, "RPBE": 0.7}, {"member": "CH3*, 8 in the cell, or 7.9 a nm²", "rev-vdW-DF2": 0.83, "r²SCAN+rVV10": 0.86, "optB88-vdW": 0.89, "RPBE": 0.94}], "agreement": {"margin": 0.05, "all methods but RPBE": {"on_each_member's_sign": {"agree": 2, "disagree": 0}, "on_each_pair's_order": {"agree": 1, "disagree": 0}}, "all methods": {"on_each_member's_sign": {"agree": 2, "disagree": 0}, "on_each_pair's_order": {"agree": 1, "disagree": 0}}, "r²SCAN+rVV10 against rev-vdW-DF2": {"on_each_member's_sign": {"agree": 2, "disagree": 0}, "on_each_pair's_order": {"agree": 1, "disagree": 0}, "mean_difference": 0.045, "mean_absolute_difference_as_percent_of_the_mean_size": 6.1, "mean_absolute_difference_in_changes_between_members_as_percent_of_their_mean_size": 15.8}, "optB88-vdW against rev-vdW-DF2": {"on_each_member's_sign": {"agree": 2, "disagree": 0}, "on_each_pair's_order": {"agree": 1, "disagree": 0}, "mean_difference": 0.065, "mean_absolute_difference_as_percent_of_the_mean_size": 8.8, "mean_absolute_difference_in_changes_between_members_as_percent_of_their_mean_size": 5.3}, "RPBE against rev-vdW-DF2": {"on_each_member's_sign": {"agree": 2, "disagree": 0}, "on_each_pair's_order": {"agree": 1, "disagree": 0}, "mean_difference": 0.085, "mean_absolute_difference_as_percent_of_the_mean_size": 11.6, "mean_absolute_difference_in_changes_between_members_as_percent_of_their_mean_size": 26.3}}}]}